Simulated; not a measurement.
{"material": "amorphous SiO₂/largely crystalline HfO₂ with an oxide layer of 50% Ag and 50% Y, at 10.9×10¹⁴ cations/cm²", "family": "thinner and thicker dipole layers between amorphous silica and largely crystalline hafnia", "design": {"dopant": "Ag", "codopant": "Y", "share": 50, "cations": 12}, "added_cations_1e14_per_cm2": {"Ag": 5.44, "Y": 5.44}, "method": "Learned potentials made this structure. NEP89 quenched the two films, and PET-MAD relaxed them, and then, with every mass set to 25 u, melted the middle of the stack at 5000 K, held it at 3200 K for 4.5 ps, cooled it to 1400 K in 9 ps and then to 100 K, and relaxed it. r²SCAN at 500 eV (PAW, Γ point, dipole correction) then relaxed it for up to 12 steps, towards 0.12 eV/Å. Atoms tagged 0 stayed where the potentials put them, and those tagged 2 moved as one body. The undoped stacks' and crystalline oxides' values were calculated beforehand in the DFT code, with the same PAW files. A threshold shift is the vacuum step of a blank, which is the same stack with a layer of HfO₂, less this stack's. The blank's layer has as many cations as this one. What HSE06 adds to the blank is taken from a blank with eight. No cell was tested for whether bonds still join the silica to the hafnia.", "check_against_measurements": "At this dose the method failed its check. With La, Al and Y, mean shifts from the blank were 0.37 V off, where predicting no shift gives 0.29, though the three came out in the measured order. From the stack with no layer, which wasn't the check's zero, they were 0.20 V off. The measured values were interpolated or scaled from other doses, and the other elements and quantities are unchecked at this one. No measured shift was compared for Ag. Measured with Y alone, in other stacks: −0.14 V for 0.1 nm of its oxide, and −0.22 V for 0.7 nm (Zheng et al., IEEE Transactions on Electron Devices, 2022).", "limits": "There is no silicon channel, gate metal or fixed charge, and the layer was put at the interface by hand. The potentials have no explicit long-range electrostatics. PET-MAD's energies favour large dipoles more than r²SCAN's do, so it probably exaggerates differences between layers. The slab's free faces can set its gap. The melt's height is fixed by an assumed volume for each oxide, which the added thickness mostly repeats.", "note": "This is one small glass. Its step scatters from glass to glass by 0.6 to 1.2 V, depending on the layer, so only the mean of many is a prediction. A state's shares are as the DFT code divides it among the atoms, and another division would give other shares.", "zero_of_the_shifts": "The blank only adds HfO₂ to HfO₂, which should shift nothing, yet its vacuum step lies 0.41 ± 0.05 V from that of the stack with no layer, for an unknown cause. So the zero of these shifts is unsure by about that much, and those from the blank were mostly more negative than the measured ones.", "threshold_shift_of_all_cells_V": {"mean": -1.019, "standard_error": 0.088, "cells": 117, "mean_from_the_stack_with_no_layer": -0.579}, "r2SCAN": {"vacuum_step_hafnia_less_silica_eV": -0.474, "slab_gap_eV": 1.203, "highest_filled_state_shares": {"O": 0.49, "Si": 0.0, "Hf": 0.02, "Y": 0.01, "Ag": 0.47}, "lowest_empty_state_shares": {"O": 0.34, "Si": 0.02, "Hf": 0.02, "Y": 0.0, "Ag": 0.62}, "threshold_shift_V": -1.076, "largest_force_left_eV_per_angstrom": 1.413, "dopants": {"Ag": {"effective_coordination_number": 2.73, "oxygen_bond_angstrom": 2.296, "share_of_its_oxygens_on_Si": 0.5, "share_of_its_oxygens_on_Hf": 0.57}, "Y": {"effective_coordination_number": 6.09, "oxygen_bond_angstrom": 2.298, "share_of_its_oxygens_on_Si": 0.53, "share_of_its_oxygens_on_Hf": 0.53}}, "Si_O_Si_bridges": 41, "oxygens_on_one_Si": 14, "O_O_bonds": 0}, "structure_from_the_learned_potentials": {"cell_angstrom": [10.5, 10.5, 30.0], "elements": "O Si Si O O O Si O O O O Si O Si Si O Si Si O O O Si Si O O O O O O O O O Si O O O Si Si O O O Si O O O O Si O Si O Si O O O O Si O O Si Si O O Si Si O O Si O Si O O O Hf O O Hf O O Hf O O O Hf Hf Hf O O Hf O O Hf O O Hf O O O Hf O O O O O O Hf Hf O O O O O O O O O O O Hf Hf O O O O O O Hf Hf O O Hf O O Hf Hf Hf O O O O Hf O Hf Hf Hf Y Ag O Ag Y O O Y O Ag Y O O O O Ag Y Y O O Ag Ag O O", "tags": "110111100111101011111011101101111001010000000011000001100111110010010000122122112221122122111222111111122111211212221221112122122211222221111221111111111111111111111111", "positions_angstrom": [[1.412, 2.274, 9.283], [1.97, 8.572, 9.454], [0.545, 3.571, 8.858], [10.313, 0.573, 10.434], [0.227, 4.504, 10.076], [7.371, 2.417, 12.178], [4.024, 1.958, 11.63], [4.433, 6.752, 5.271], [5.133, 9.379, 5.767], [8.293, 9.239, 10.591], [4.802, 5.465, 9.512], [9.736, 5.54, 10.814], [0.779, 8.208, 13.54], [8.955, 9.348, 6.908], [5.491, 10.309, 13.641], [5.259, 4.156, 5.327], [1.23, 7.478, 12.179], [6.746, 8.848, 11.217], [7.622, 6.282, 14.859], [2.431, 1.414, 11.475], [8.807, 4.623, 11.722], [8.358, 6.497, 8.161], [6.396, 5.438, 14.24], [6.495, 4.91, 12.646], [4.125, 3.531, 11.886], [4.256, 7.725, 7.709], [8.982, 6.437, 9.668], [0.123, 6.329, 11.877], [6.817, 6.023, 8.085], [4.905, 1.522, 10.283], [6.528, 4.074, 15.108], [6.604, 9.72, 12.618], [5.903, 0.513, 9.483], [9.848, 2.943, 7.884], [9.446, 10.3, 8.122], [6.243, 7.356, 11.413], [4.066, 5.213, 5.705], [1.461, 0.948, 10.229], [5.896, 3.523, 7.738], [5.955, 1.586, 5.812], [10.474, 4.151, 5.594], [6.244, 3.152, 6.192], [1.408, 8.662, 7.945], [2.59, 8.597, 5.704], [10.284, 9.016, 5.982], [8.441, 7.936, 7.482], [7.365, 3.896, 11.669], [2.312, 10.176, 9.614], [6.064, 0.06, 6.426], [7.864, 3.404, 6.005], [1.165, 8.214, 6.412], [2.559, 4.74, 5.258], [1.379, 4.453, 7.761], [7.522, 0.922, 9.509], [4.62, 1.089, 12.97], [1.242, 4.994, 6.209], [0.971, 6.608, 6.24], [2.789, 7.069, 9.499], [3.0, 4.048, 16.233], [8.902, 0.007, 9.699], [5.734, 9.56, 10.158], [6.87, 4.151, 10.102], [9.262, 3.897, 6.669], [3.867, 6.323, 8.498], [4.922, 6.132, 14.159], [5.434, 0.229, 7.925], [4.122, 8.143, 6.11], [1.117, 8.368, 10.807], [6.134, 4.733, 8.799], [9.126, 5.378, 7.311], [7.634, 10.082, 6.268], [3.843, 5.244, 7.304], [2.129, 10.467, 17.203], [5.534, 7.679, 22.926], [5.533, 10.403, 22.732], [0.167, 2.466, 18.55], [9.034, 7.679, 22.924], [7.286, 5.193, 24.687], [0.928, 5.422, 17.514], [6.054, 3.712, 19.591], [9.036, 10.402, 22.733], [0.283, 2.752, 24.737], [9.034, 3.9, 24.314], [9.095, 5.282, 20.464], [7.391, 2.282, 19.136], [3.783, 5.194, 24.687], [9.032, 2.428, 22.924], [3.774, 7.906, 19.06], [3.783, 8.002, 24.739], [7.284, 2.751, 24.742], [8.97, 10.27, 20.555], [9.126, 1.051, 18.973], [8.364, 6.0, 18.719], [9.035, 9.149, 24.316], [0.284, 8.001, 24.739], [0.285, 10.444, 24.69], [1.554, 9.158, 15.873], [2.046, 5.414, 20.571], [5.454, 6.591, 19.072], [3.793, 9.18, 20.719], [5.709, 1.109, 18.945], [7.182, 9.096, 20.738], [9.239, 8.693, 19.406], [0.283, 5.194, 24.687], [2.035, 3.899, 24.314], [7.343, 7.845, 19.053], [0.236, 6.328, 21.14], [5.491, 9.085, 18.874], [7.284, 10.442, 24.689], [2.113, 9.388, 18.899], [7.596, 2.74, 17.236], [9.036, 5.153, 22.73], [3.564, 4.133, 20.277], [2.035, 10.402, 22.732], [5.535, 5.153, 22.731], [5.535, 2.428, 22.927], [7.318, 1.118, 21.049], [5.535, 3.9, 24.314], [7.284, 6.564, 23.214], [2.184, 6.499, 18.843], [2.933, 3.146, 14.893], [7.288, 6.142, 21.082], [2.035, 2.428, 22.924], [7.398, 8.535, 17.216], [3.784, 2.752, 24.74], [3.784, 1.313, 23.215], [5.379, 5.275, 20.553], [7.285, 8.001, 24.741], [2.033, 5.153, 22.731], [2.034, 9.149, 24.315], [0.636, 4.431, 19.461], [3.733, 6.549, 21.08], [0.283, 6.563, 23.213], [5.535, 9.15, 24.316], [0.283, 1.313, 23.214], [2.034, 7.68, 22.923], [3.784, 10.443, 24.69], [0.3, 0.659, 21.093], [3.862, 1.208, 21.058], [2.226, 0.078, 20.58], [2.002, 1.533, 19.141], [7.283, 1.314, 23.216], [3.784, 6.564, 23.213], [5.547, 10.316, 20.548], [4.562, 5.836, 11.933], [10.49, 10.155, 14.503], [4.563, 9.199, 14.381], [9.41, 7.321, 14.279], [4.012, 2.595, 18.785], [3.839, 8.264, 17.019], [2.065, 3.576, 17.496], [3.017, 7.664, 14.94], [3.896, 0.843, 16.811], [8.945, 1.385, 13.17], [8.195, 4.935, 16.693], [8.922, 3.401, 19.963], [0.554, 1.174, 17.009], [4.473, 3.762, 16.863], [10.059, 3.849, 17.178], [8.941, 1.587, 15.841], [5.094, 2.438, 15.147], [5.544, 9.629, 16.682], [2.428, 5.587, 16.029], [2.724, 6.944, 12.531], [9.773, 8.612, 17.047], [0.927, 2.181, 14.519], [6.226, 0.534, 14.925], [10.067, 6.381, 16.536]]}, "structure_after_r2SCAN": {"cell_angstrom": [10.5, 10.5, 30.0], "elements": "O Si Si O O O Si O O O O Si O Si Si O Si Si O O O Si Si O O O O O O O O O Si O O O Si Si O O O Si O O O O Si O Si O Si O O O O Si O O Si Si O O Si Si O O Si O Si O O O Hf O O Hf O O Hf O O O Hf Hf Hf O O Hf O O Hf O O Hf O O O Hf O O O O O O Hf Hf O O O O O O O O O O O Hf Hf O O O O O O Hf Hf O O Hf O O Hf Hf Hf O O O O Hf O Hf Hf Hf Y Ag O Ag Y O O Y O Ag Y O O O O Ag Y Y O O Ag Ag O O", "tags": "110111100111101011111011101101111001010000000011000001100111110010010000122122112221122122111222111111122111211212221221112122122211222221111221111111111111111111111111", "positions_angstrom": [[1.375, 2.227, 9.246], [1.878, 8.506, 9.452], [0.545, 3.571, 8.858], [10.227, 0.601, 10.45], [0.197, 4.485, 10.103], [6.89, 2.732, 12.655], [3.944, 2.106, 11.506], [4.433, 6.752, 5.271], [5.133, 9.379, 5.767], [8.164, 9.245, 10.469], [4.81, 5.467, 9.497], [9.63, 5.46, 10.848], [0.008, 8.84, 12.778], [8.955, 9.348, 6.908], [5.415, 10.439, 13.458], [5.259, 4.156, 5.327], [0.775, 7.67, 12.008], [6.619, 8.927, 11.119], [7.372, 6.845, 14.478], [2.361, 1.502, 11.456], [8.706, 4.467, 11.704], [8.358, 6.497, 8.161], [6.23, 5.927, 13.857], [6.303, 5.281, 12.323], [3.97, 3.701, 11.627], [4.256, 7.725, 7.709], [8.886, 6.36, 9.699], [-0.129, 6.316, 11.983], [6.817, 6.023, 8.085], [4.822, 1.697, 10.14], [6.473, 4.625, 14.765], [6.618, 9.825, 12.524], [5.848, 0.644, 9.455], [9.848, 2.943, 7.884], [9.446, 10.3, 8.122], [5.986, 7.497, 11.284], [4.066, 5.213, 5.705], [1.387, 0.943, 10.256], [5.896, 3.523, 7.738], [5.955, 1.586, 5.812], [10.474, 4.151, 5.594], [6.244, 3.152, 6.192], [1.408, 8.662, 7.945], [2.59, 8.597, 5.704], [10.284, 9.016, 5.982], [8.441, 7.936, 7.482], [7.151, 4.012, 11.685], [2.211, 10.072, 9.819], [6.064, 0.06, 6.426], [7.864, 3.404, 6.005], [1.165, 8.214, 6.412], [2.559, 4.74, 5.258], [1.379, 4.453, 7.761], [7.491, 1.011, 9.539], [4.596, 1.204, 12.77], [1.242, 4.994, 6.209], [0.971, 6.608, 6.24], [2.853, 7.079, 9.572], [3.122, 4.17, 15.755], [8.846, 0.028, 9.665], [5.59, 9.745, 10.182], [6.844, 4.026, 10.055], [9.262, 3.897, 6.669], [3.867, 6.323, 8.498], [4.69, 6.431, 13.816], [5.434, 0.229, 7.925], [4.122, 8.143, 6.11], [0.718, 8.093, 10.43], [6.134, 4.733, 8.799], [9.126, 5.378, 7.311], [7.634, 10.082, 6.268], [3.843, 5.244, 7.304], [1.838, 10.335, 16.74], [5.186, 7.752, 22.348], [5.185, 10.476, 22.154], [-0.196, 2.495, 17.972], [8.686, 7.752, 22.346], [6.938, 5.266, 24.109], [0.845, 5.363, 16.922], [5.764, 3.657, 19.172], [8.688, 10.475, 22.155], [-0.065, 2.825, 24.159], [8.686, 3.973, 23.736], [8.745, 5.305, 19.918], [7.051, 2.332, 18.504], [3.435, 5.266, 24.109], [8.684, 2.501, 22.346], [3.425, 7.922, 18.701], [3.435, 8.074, 24.161], [6.935, 2.824, 24.164], [8.635, 10.35, 20.006], [8.794, 1.069, 18.289], [8.099, 6.076, 18.19], [8.687, 9.222, 23.738], [-0.064, 8.074, 24.161], [-0.063, 10.517, 24.112], [1.407, 9.07, 15.313], [1.72, 5.389, 20.014], [5.111, 6.577, 18.533], [3.432, 9.264, 20.264], [5.455, 1.04, 18.296], [6.883, 9.179, 20.31], [8.927, 8.729, 18.974], [-0.065, 5.267, 24.109], [1.686, 3.972, 23.736], [7.007, 7.876, 18.674], [-0.109, 6.291, 20.534], [5.184, 9.027, 18.547], [6.936, 10.515, 24.112], [1.673, 9.328, 18.481], [7.084, 2.766, 16.567], [8.688, 5.226, 22.152], [3.257, 4.149, 19.711], [1.687, 10.475, 22.154], [5.186, 5.226, 22.153], [5.186, 2.501, 22.349], [6.986, 1.216, 20.438], [5.186, 3.973, 23.736], [6.935, 6.637, 22.636], [1.894, 6.486, 18.308], [3.342, 3.395, 14.358], [6.963, 6.219, 20.492], [1.686, 2.501, 22.346], [7.091, 8.675, 16.877], [3.436, 2.825, 24.162], [3.436, 1.386, 22.637], [5.032, 5.265, 19.99], [6.936, 8.074, 24.163], [1.685, 5.226, 22.153], [1.686, 9.222, 23.737], [0.468, 4.32, 18.828], [3.379, 6.585, 20.51], [-0.065, 6.636, 22.635], [5.187, 9.223, 23.738], [-0.066, 1.386, 22.636], [1.686, 7.753, 22.345], [3.436, 10.516, 24.112], [-0.061, 0.8, 20.508], [3.505, 1.285, 20.404], [1.849, 0.129, 20.033], [1.56, 1.471, 18.455], [6.935, 1.387, 22.638], [3.435, 6.637, 22.635], [5.229, 10.379, 20.043], [4.162, 5.982, 11.711], [10.399, 10.322, 14.275], [4.484, 9.355, 14.174], [8.813, 8.076, 13.731], [3.655, 2.528, 18.256], [3.516, 8.477, 16.718], [1.959, 3.535, 16.745], [3.02, 7.728, 14.691], [3.484, 0.842, 16.493], [8.473, 1.158, 12.857], [8.151, 5.193, 16.166], [8.672, 3.434, 19.241], [0.23, 1.088, 16.158], [4.473, 3.86, 16.59], [9.852, 3.824, 16.552], [8.392, 0.886, 15.75], [5.523, 2.756, 14.88], [5.254, 9.835, 16.48], [2.469, 5.681, 15.604], [2.29, 7.298, 12.487], [9.405, 8.568, 16.594], [1.46, 2.146, 14.485], [6.221, 0.614, 14.741], [10.002, 6.403, 16.011]]}, "run_times": ["melt and quench of 2 cells with the learned potential PET-MAD, 64 runs (168 atoms): 2,908 to 5,626 s each on 4 vCPUs (AMD EPYC, Intel Xeon).", "r²SCAN relaxation, 120 runs (168 atoms): 112 to 866 s each on 16 vCPUs (AMD EPYC, Intel Xeon).", "HSE06 single point, 4 runs (168 atoms): 666 to 1,757 s each on 16 vCPUs (AMD EPYC, Intel Xeon)."]}